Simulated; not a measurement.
{"formula": "LiNiPO4", "space_group": "Pnma", "property": "the electronic and static permittivities, Born charges and optical vibrations at Γ", "method": {"name": "the dielectric response, starting from the crystal as relaxed in HSE06+D3", "program": "our DFT code", "run_in": "HSE06+D3", "as_run": ["Our DFT code calculated the response to a field and the vibrations at Γ by perturbation theory in HSE06+D3, for the relaxed crystal, in its magnetic order. The force constants come from a coarser k-mesh than usual, on which soft polar vibrations come out too soft."], "by_quantity": ["birefringence: HSE06+D3, of the electrons alone, at long wavelengths; in size", "refractive index: HSE06+D3, of the electrons alone, at long wavelengths"], "in_general": "Perturbation theory gives the electronic permittivity and, except in most magnets, the Born charges. Where it can't take the ground state's functional, another stands in. Harmonic vibrations give the ions' part. Against measurements, r²SCAN's electronic permittivity was typically 5% off (HSE06's 2%), at worst 31% high or 66% low, and the top frequency 3%. Across 120 crystals, r²SCAN's static permittivity was typically 4% off below 20, and 21% above. Our DFT code gives the electrons' response and force constants. A repeat uses VASP. Our own scripts take slopes where runs give only forces or Berry phases, impose symmetry and sum rules, find the modes, and apply Gonze and Lee's formulas."}, "notes": ["Our DFT code calculated the response to a field and the vibrations at Γ by perturbation theory in HSE06+D3, for the relaxed crystal, in its magnetic order. The force constants come from a coarser k-mesh than usual, on which soft polar vibrations come out too soft."], "caution": "Some of these results are doubtful; see the notes after them.", "values": {"electronic_permittivity": 2.99, "static_permittivity": 7.1, "refractive_index": 1.73, "birefringence": 0.025, "lowest_optical_vibration_at_Γ_in_cm⁻¹": 117, "highest_vibration_at_Γ_without_the_longitudinal_shift_in_cm⁻¹": 1171, "highest_vibration_at_Γ_with_the_longitudinal_shift_in_cm⁻¹": 1210}, "structure": {"cell": {"a": 9.966, "b": 5.799, "c": 4.633}, "sites": [["Li", "4a", 0, 0, 0], ["Ni", "4c", 0.2254, 0.25, 0.4827], ["P", "4c", 0.4073, 0.25, 0.9158], ["O", "4c", 0.0505, 0.25, 0.7057], ["O", "4c", 0.4026, 0.25, 0.2428], ["O", "8d", 0.1644, 0.5405, 0.2743]], "relaxed_in": "HSE06+D3", "starting_structure": "a measured one from the Crystallography Open Database"}, "notes_on_the_results": {"notes": ["Electronic permittivity ε∞, with the ions held: 3.03 along a, 2.95 along b and 3.00 along c, with a mean of 2.99. Well below the gap and above the vibrations, the mean gives a refractive index of 1.730, and the birefringence is 0.025.", "Born charges in e, as means over directions: Li +1.11 (principal values +0.84, +1.17 and +1.33), Ni +2.20, P +3.48, O1 −1.69 (principal values −2.49, −1.35 and −1.24), O2 −1.67 (principal values −2.50, −1.34 and −1.17), O3 −1.72 (principal values −2.29, −1.71 and −1.15).", "Static permittivity, with the ions free and the cell held: 7.31 along a, 7.03 along b and 6.93 along c, with a mean of 7.09. Of the 4.10 that the ions add to the mean, 0.84 comes from the vibration at 279 cm⁻¹ (kinetic energy 47% Li, 21% Ni, 21% O and 11% P), 0.65 from that at 229 cm⁻¹ (54% Li, 23% O and 16% Ni) and 0.48 from that at 376 cm⁻¹ (48% Li, 40% O and 11% Ni). The polar vibrations' mean frequency, weighted by what each adds and taken over inverse squares, is 327 cm⁻¹. That leaves out those under 229 cm⁻¹, which together add only 0.08.", "Optical vibrations at Γ, without the longitudinal shift, run from 117 to 1171 cm⁻¹, and number 81. The lowest one's kinetic energy is 54% Ni, 34% O and 12% P, and the highest one's 56% O and 42% P. With the field that a long polar wave brings, the highest frequency in any direction is 1210 cm⁻¹."], "on_the_method": {"caveats": ["D3's coefficients change steeply with this crystal's size, which may have given it a false cell, energy, modulus or magnetic order."]}}, "run_times": {"this_calculation": ["Our DFT code, HSE06+D3 DFPT Γ-point phonons with their ground state (28 atoms, 18 k-points, spin-polarised): 80 min on 32 vCPUs (Intel Xeon).", "Our DFT code, HSE06 single point (28 atoms, 12 k-points, spin-polarised): 34 s on 16 vCPUs (Intel Xeon).", "Our DFT code, HSE06 DFPT permittivity and Born charges with their ground state (28 atoms, 12 k-points, spin-polarised): 18 min on 16 vCPUs (Intel Xeon).", "Together these used 47 vCPU-hours."]}}